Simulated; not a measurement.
{"series": "A molecule breaks one of a surface atom's bonds (the proton's relay: none; the surface: Si(111), with one H on each top Si atom; the site: 1; the bond: to *Si (a back bond); the atom's end groups: H₂Cl; the atom's bonds to the solid: 1; the added atom: Ge)", "what_changes": "the etchant", "about": "These values are gathered from the members' own records, and the series may have further members that aren't given here. A pair of members is compared in the methods that have both. The methods disagree on it if two put it in opposite orders, each by more than any stated margin, and it's otherwise too close to tell if one is within that margin. Signs are counted likewise. A percentage is null where the mean size is within the margin. Agreement between methods doesn't show that they're right.", "quantities": [{"quantity": "the barrier from the lowest earlier minimum on the surface to the saddle, in eV", "methods_and_checks": ["Plane-wave PAW DFT on slabs in VASP 6.6.1, with no zero-point terms. A learned potential proposed the structures, r²SCAN+rVV10 converged them, and any other method is a single point on those. Where 17 saddles from the same search were set against experiments, mostly for small molecules on silicon and metals, r²SCAN+rVV10's energy from the gas was off by 0.38 eV on average (70% of their mean size), and too low in 16. Against seven measured activation energies of eliminations from silanes, halodisilanes and germanes in the gas, r²SCAN+rVV10 with zero-point terms was off by 0.18 eV on average (8%), and missed our mark on the changes between like reactions (0.28 eV off, or about 100% of their mean size). On those molecules ωB97M-V (7%) and CCSD(T) (5%) met our marks. The highest step of one atom's removal didn't predict the measured activation energies of eight whole etches of Si and SiO₂, and missed our mark. Three of those, all by halogens or their atoms, had a stage for which no path to a stable product was found, and the other five were off by 0.8 eV on average (about 80%). These checks, and any counts of repeated searches, are from calculations in our DFT code, another code. The quickest 26 of 28 steps that were searched afresh in both codes had the same sort of outcome, though in one a search found only a part of the path. Their r²SCAN+rVV10 barriers and other energies differed by a mean 0.018 eV (under 2%), and by at most 0.05 eV but for two reaction energies (0.13 and 0.28 eV), whose searches probably found different products. The other 2 weren't compared. RPBE has no dispersion term, so can put a state that dispersion binds, as it does a large adsorbed molecule, far too high. The methods' agreement is therefore also counted without it. A value “on a cluster” is a hybrid's on the slab, corrected to the named method on a cluster that is cut from it, and so isn't independent of that hybrid's."], "members": [{"member": "HCl", "r²SCAN+rVV10": 1.83, "CCSD(T) on a cluster": 2.12, "HSE06-D3(BJ)": 1.93, "rev-vdW-DF2": 1.76, "RPBE": 2.0, "ωB97M-V on a cluster": 2.05}, {"member": "HF", "r²SCAN+rVV10": 2.01, "CCSD(T) on a cluster": 2.4, "HSE06-D3(BJ)": 2.18, "rev-vdW-DF2": 1.94, "RPBE": 1.94, "ωB97M-V on a cluster": 2.25}, {"member": "H₂O", "note": "Its own record lists a doubt.", "r²SCAN+rVV10": 1.77, "CCSD(T) on a cluster": 2.05, "HSE06-D3(BJ)": 1.85, "rev-vdW-DF2": 1.74, "RPBE": 1.76, "ωB97M-V on a cluster": 1.94}], "agreement": {"margin": 0.03, "all methods but CCSD(T) on a cluster and RPBE and ωB97M-V on a cluster": {"on_each_member's_sign": {"agree": 3, "disagree": 0}, "on_each_pair's_order": {"agree": 2, "disagree": 0, "too_close_to_tell": 1}}, "all methods": {"on_each_member's_sign": {"agree": 3, "disagree": 0}, "on_each_pair's_order": {"agree": 1, "disagree": 1, "too_close_to_tell": 1}}, "HSE06-D3(BJ) against r²SCAN+rVV10": {"on_each_member's_sign": {"agree": 3, "disagree": 0}, "on_each_pair's_order": {"agree": 3, "disagree": 0}, "mean_difference": 0.117, "mean_absolute_difference_as_percent_of_the_mean_size": 6.2, "mean_absolute_difference_in_changes_between_members_as_percent_of_their_mean_size": 37.5}, "rev-vdW-DF2 against r²SCAN+rVV10": {"on_each_member's_sign": {"agree": 3, "disagree": 0}, "on_each_pair's_order": {"agree": 2, "disagree": 0, "too_close_to_tell": 1}, "mean_difference": -0.0567, "mean_absolute_difference_as_percent_of_the_mean_size": 3.0, "mean_absolute_difference_in_changes_between_members_as_percent_of_their_mean_size": 16.7}, "CCSD(T) on a cluster against r²SCAN+rVV10": {"on_each_member's_sign": {"agree": 3, "disagree": 0}, "on_each_pair's_order": {"agree": 3, "disagree": 0}, "mean_difference": 0.32, "mean_absolute_difference_as_percent_of_the_mean_size": 17.1, "mean_absolute_difference_in_changes_between_members_as_percent_of_their_mean_size": 45.8}, "RPBE against r²SCAN+rVV10": {"on_each_member's_sign": {"agree": 3, "disagree": 0}, "on_each_pair's_order": {"agree": 2, "disagree": 1}, "mean_difference": 0.03, "mean_absolute_difference_as_percent_of_the_mean_size": 4.5, "mean_absolute_difference_in_changes_between_members_as_percent_of_their_mean_size": 100.0}, "ωB97M-V on a cluster against r²SCAN+rVV10": {"on_each_member's_sign": {"agree": 3, "disagree": 0}, "on_each_pair's_order": {"agree": 3, "disagree": 0}, "mean_difference": 0.21, "mean_absolute_difference_as_percent_of_the_mean_size": 11.2, "mean_absolute_difference_in_changes_between_members_as_percent_of_their_mean_size": 29.2}}}, {"quantity": "the largest rise on the whole way from the reactants to the products, any desorption included, in eV", "methods_and_checks": ["Plane-wave PAW DFT on slabs in VASP 6.6.1, with no zero-point terms. A learned potential proposed the structures, r²SCAN+rVV10 converged them, and any other method is a single point on those. Where 17 saddles from the same search were set against experiments, mostly for small molecules on silicon and metals, r²SCAN+rVV10's energy from the gas was off by 0.38 eV on average (70% of their mean size), and too low in 16. Against seven measured activation energies of eliminations from silanes, halodisilanes and germanes in the gas, r²SCAN+rVV10 with zero-point terms was off by 0.18 eV on average (8%), and missed our mark on the changes between like reactions (0.28 eV off, or about 100% of their mean size). On those molecules ωB97M-V (7%) and CCSD(T) (5%) met our marks. The highest step of one atom's removal didn't predict the measured activation energies of eight whole etches of Si and SiO₂, and missed our mark. Three of those, all by halogens or their atoms, had a stage for which no path to a stable product was found, and the other five were off by 0.8 eV on average (about 80%). These checks, and any counts of repeated searches, are from calculations in our DFT code, another code. The quickest 26 of 28 steps that were searched afresh in both codes had the same sort of outcome, though in one a search found only a part of the path. Their r²SCAN+rVV10 barriers and other energies differed by a mean 0.018 eV (under 2%), and by at most 0.05 eV but for two reaction energies (0.13 and 0.28 eV), whose searches probably found different products. The other 2 weren't compared. RPBE has no dispersion term, so can put a state that dispersion binds, as it does a large adsorbed molecule, far too high. The methods' agreement is therefore also counted without it. A value “on a cluster” is a hybrid's on the slab, corrected to the named method on a cluster that is cut from it, and so isn't independent of that hybrid's."], "members": [{"member": "HCl", "r²SCAN+rVV10": 1.83, "CCSD(T) on a cluster": 2.12, "HSE06-D3(BJ)": 1.93, "rev-vdW-DF2": 1.76, "RPBE": 2.0, "ωB97M-V on a cluster": 2.05}, {"member": "HF", "r²SCAN+rVV10": 2.01, "CCSD(T) on a cluster": 2.4, "HSE06-D3(BJ)": 2.18, "rev-vdW-DF2": 1.94, "RPBE": 1.94, "ωB97M-V on a cluster": 2.25}, {"member": "H₂O", "note": "Its own record lists a doubt.", "r²SCAN+rVV10": 1.77, "CCSD(T) on a cluster": 2.05, "HSE06-D3(BJ)": 1.85, "rev-vdW-DF2": 1.74, "RPBE": 1.76, "ωB97M-V on a cluster": 1.94}], "agreement": {"margin": 0.03, "all methods but CCSD(T) on a cluster and RPBE and ωB97M-V on a cluster": {"on_each_member's_sign": {"agree": 3, "disagree": 0}, "on_each_pair's_order": {"agree": 2, "disagree": 0, "too_close_to_tell": 1}}, "all methods": {"on_each_member's_sign": {"agree": 3, "disagree": 0}, "on_each_pair's_order": {"agree": 1, "disagree": 1, "too_close_to_tell": 1}}, "HSE06-D3(BJ) against r²SCAN+rVV10": {"on_each_member's_sign": {"agree": 3, "disagree": 0}, "on_each_pair's_order": {"agree": 3, "disagree": 0}, "mean_difference": 0.117, "mean_absolute_difference_as_percent_of_the_mean_size": 6.2, "mean_absolute_difference_in_changes_between_members_as_percent_of_their_mean_size": 37.5}, "rev-vdW-DF2 against r²SCAN+rVV10": {"on_each_member's_sign": {"agree": 3, "disagree": 0}, "on_each_pair's_order": {"agree": 2, "disagree": 0, "too_close_to_tell": 1}, "mean_difference": -0.0567, "mean_absolute_difference_as_percent_of_the_mean_size": 3.0, "mean_absolute_difference_in_changes_between_members_as_percent_of_their_mean_size": 16.7}, "CCSD(T) on a cluster against r²SCAN+rVV10": {"on_each_member's_sign": {"agree": 3, "disagree": 0}, "on_each_pair's_order": {"agree": 3, "disagree": 0}, "mean_difference": 0.32, "mean_absolute_difference_as_percent_of_the_mean_size": 17.1, "mean_absolute_difference_in_changes_between_members_as_percent_of_their_mean_size": 45.8}, "RPBE against r²SCAN+rVV10": {"on_each_member's_sign": {"agree": 3, "disagree": 0}, "on_each_pair's_order": {"agree": 2, "disagree": 1}, "mean_difference": 0.03, "mean_absolute_difference_as_percent_of_the_mean_size": 4.5, "mean_absolute_difference_in_changes_between_members_as_percent_of_their_mean_size": 100.0}, "ωB97M-V on a cluster against r²SCAN+rVV10": {"on_each_member's_sign": {"agree": 3, "disagree": 0}, "on_each_pair's_order": {"agree": 3, "disagree": 0}, "mean_difference": 0.21, "mean_absolute_difference_as_percent_of_the_mean_size": 11.2, "mean_absolute_difference_in_changes_between_members_as_percent_of_their_mean_size": 29.2}}}, {"quantity": "the saddle's energy from the gas, in eV", "methods_and_checks": ["Plane-wave PAW DFT on slabs in VASP 6.6.1, with no zero-point terms. A learned potential proposed the structures, r²SCAN+rVV10 converged them, and any other method is a single point on those. Where 17 saddles from the same search were set against experiments, mostly for small molecules on silicon and metals, r²SCAN+rVV10's energy from the gas was off by 0.38 eV on average (70% of their mean size), and too low in 16. Against seven measured activation energies of eliminations from silanes, halodisilanes and germanes in the gas, r²SCAN+rVV10 with zero-point terms was off by 0.18 eV on average (8%), and missed our mark on the changes between like reactions (0.28 eV off, or about 100% of their mean size). On those molecules ωB97M-V (7%) and CCSD(T) (5%) met our marks. The highest step of one atom's removal didn't predict the measured activation energies of eight whole etches of Si and SiO₂, and missed our mark. Three of those, all by halogens or their atoms, had a stage for which no path to a stable product was found, and the other five were off by 0.8 eV on average (about 80%). These checks, and any counts of repeated searches, are from calculations in our DFT code, another code. The quickest 26 of 28 steps that were searched afresh in both codes had the same sort of outcome, though in one a search found only a part of the path. Their r²SCAN+rVV10 barriers and other energies differed by a mean 0.018 eV (under 2%), and by at most 0.05 eV but for two reaction energies (0.13 and 0.28 eV), whose searches probably found different products. The other 2 weren't compared. RPBE has no dispersion term, so can put a state that dispersion binds, as it does a large adsorbed molecule, far too high. The methods' agreement is therefore also counted without it. A value “on a cluster” is a hybrid's on the slab, corrected to the named method on a cluster that is cut from it, and so isn't independent of that hybrid's."], "members": [{"member": "HCl", "r²SCAN+rVV10": 1.56, "CCSD(T) on a cluster": 1.88, "HSE06-D3(BJ)": 1.64, "rev-vdW-DF2": 1.49, "RPBE": 1.99, "ωB97M-V on a cluster": 1.8}, {"member": "HF", "r²SCAN+rVV10": 1.69, "CCSD(T) on a cluster": 2.16, "HSE06-D3(BJ)": 1.89, "rev-vdW-DF2": 1.65, "RPBE": 1.82, "ωB97M-V on a cluster": 1.98}, {"member": "H₂O", "note": "Its own record lists a doubt.", "r²SCAN+rVV10": 1.53, "CCSD(T) on a cluster": 1.85, "HSE06-D3(BJ)": 1.62, "rev-vdW-DF2": 1.5, "RPBE": 1.72, "ωB97M-V on a cluster": 1.72}], "agreement": {"margin": 0.03, "all methods but CCSD(T) on a cluster and RPBE and ωB97M-V on a cluster": {"on_each_member's_sign": {"agree": 3, "disagree": 0}, "on_each_pair's_order": {"agree": 2, "disagree": 0, "too_close_to_tell": 1}}, "all methods": {"on_each_member's_sign": {"agree": 3, "disagree": 0}, "on_each_pair's_order": {"agree": 1, "disagree": 1, "too_close_to_tell": 1}}, "HSE06-D3(BJ) against r²SCAN+rVV10": {"on_each_member's_sign": {"agree": 3, "disagree": 0}, "on_each_pair's_order": {"agree": 2, "disagree": 0, "too_close_to_tell": 1}, "mean_difference": 0.123, "mean_absolute_difference_as_percent_of_the_mean_size": 7.7, "mean_absolute_difference_in_changes_between_members_as_percent_of_their_mean_size": 75.0}, "rev-vdW-DF2 against r²SCAN+rVV10": {"on_each_member's_sign": {"agree": 3, "disagree": 0}, "on_each_pair's_order": {"agree": 2, "disagree": 0, "too_close_to_tell": 1}, "mean_difference": -0.0467, "mean_absolute_difference_as_percent_of_the_mean_size": 2.9, "mean_absolute_difference_in_changes_between_members_as_percent_of_their_mean_size": 25.0}, "CCSD(T) on a cluster against r²SCAN+rVV10": {"on_each_member's_sign": {"agree": 3, "disagree": 0}, "on_each_pair's_order": {"agree": 2, "disagree": 0, "too_close_to_tell": 1}, "mean_difference": 0.37, "mean_absolute_difference_as_percent_of_the_mean_size": 23.2, "mean_absolute_difference_in_changes_between_members_as_percent_of_their_mean_size": 93.8}, "RPBE against r²SCAN+rVV10": {"on_each_member's_sign": {"agree": 3, "disagree": 0}, "on_each_pair's_order": {"agree": 1, "disagree": 1, "too_close_to_tell": 1}, "mean_difference": 0.25, "mean_absolute_difference_as_percent_of_the_mean_size": 15.7, "mean_absolute_difference_in_changes_between_members_as_percent_of_their_mean_size": 187.5}, "ωB97M-V on a cluster against r²SCAN+rVV10": {"on_each_member's_sign": {"agree": 3, "disagree": 0}, "on_each_pair's_order": {"agree": 2, "disagree": 0, "too_close_to_tell": 1}, "mean_difference": 0.24, "mean_absolute_difference_as_percent_of_the_mean_size": 15.1, "mean_absolute_difference_in_changes_between_members_as_percent_of_their_mean_size": 62.5}}}, {"quantity": "the adsorption energy, in eV", "methods_and_checks": ["Plane-wave PAW DFT on slabs in VASP 6.6.1, with no zero-point terms. A learned potential proposed the structures, r²SCAN+rVV10 converged them, and any other method is a single point on those. Where 17 saddles from the same search were set against experiments, mostly for small molecules on silicon and metals, r²SCAN+rVV10's energy from the gas was off by 0.38 eV on average (70% of their mean size), and too low in 16. Against seven measured activation energies of eliminations from silanes, halodisilanes and germanes in the gas, r²SCAN+rVV10 with zero-point terms was off by 0.18 eV on average (8%), and missed our mark on the changes between like reactions (0.28 eV off, or about 100% of their mean size). On those molecules ωB97M-V (7%) and CCSD(T) (5%) met our marks. The highest step of one atom's removal didn't predict the measured activation energies of eight whole etches of Si and SiO₂, and missed our mark. Three of those, all by halogens or their atoms, had a stage for which no path to a stable product was found, and the other five were off by 0.8 eV on average (about 80%). These checks, and any counts of repeated searches, are from calculations in our DFT code, another code. The quickest 26 of 28 steps that were searched afresh in both codes had the same sort of outcome, though in one a search found only a part of the path. Their r²SCAN+rVV10 barriers and other energies differed by a mean 0.018 eV (under 2%), and by at most 0.05 eV but for two reaction energies (0.13 and 0.28 eV), whose searches probably found different products. The other 2 weren't compared. RPBE has no dispersion term, so can put a state that dispersion binds, as it does a large adsorbed molecule, far too high. The methods' agreement is therefore also counted without it. A value “on a cluster” is a hybrid's on the slab, corrected to the named method on a cluster that is cut from it, and so isn't independent of that hybrid's."], "members": [{"member": "HCl", "r²SCAN+rVV10": -0.26, "CCSD(T) on a cluster": -0.24, "HSE06-D3(BJ)": -0.29, "rev-vdW-DF2": -0.27, "RPBE": -0.01, "ωB97M-V on a cluster": -0.25}, {"member": "HF", "r²SCAN+rVV10": -0.32, "CCSD(T) on a cluster": -0.24, "HSE06-D3(BJ)": -0.29, "rev-vdW-DF2": -0.3, "RPBE": -0.12, "ωB97M-V on a cluster": -0.27}, {"member": "H₂O", "note": "Its own record lists a doubt.", "r²SCAN+rVV10": -0.24, "CCSD(T) on a cluster": -0.21, "HSE06-D3(BJ)": -0.23, "rev-vdW-DF2": -0.23, "RPBE": -0.03, "ωB97M-V on a cluster": -0.22}], "agreement": {"margin": 0.03, "all methods but CCSD(T) on a cluster and RPBE and ωB97M-V on a cluster": {"on_each_member's_sign": {"agree": 3, "disagree": 0}, "on_each_pair's_order": {"agree": 1, "disagree": 0, "too_close_to_tell": 2}}, "all methods": {"on_each_member's_sign": {"agree": 1, "disagree": 0, "too_close_to_tell": 2}, "on_each_pair's_order": {"agree": 0, "disagree": 0, "too_close_to_tell": 3}}, "HSE06-D3(BJ) against r²SCAN+rVV10": {"on_each_member's_sign": {"agree": 3, "disagree": 0}, "on_each_pair's_order": {"agree": 1, "disagree": 0, "too_close_to_tell": 2}, "mean_difference": 0.00333, "mean_absolute_difference_as_percent_of_the_mean_size": 8.5, "mean_absolute_difference_in_changes_between_members_as_percent_of_their_mean_size": 75.0}, "rev-vdW-DF2 against r²SCAN+rVV10": {"on_each_member's_sign": {"agree": 3, "disagree": 0}, "on_each_pair's_order": {"agree": 1, "disagree": 0, "too_close_to_tell": 2}, "mean_difference": 0.00667, "mean_absolute_difference_as_percent_of_the_mean_size": 4.9, "mean_absolute_difference_in_changes_between_members_as_percent_of_their_mean_size": 37.5}, "CCSD(T) on a cluster against r²SCAN+rVV10": {"on_each_member's_sign": {"agree": 3, "disagree": 0}, "on_each_pair's_order": {"agree": 0, "disagree": 0, "too_close_to_tell": 3}, "mean_difference": 0.0433, "mean_absolute_difference_as_percent_of_the_mean_size": 15.9, "mean_absolute_difference_in_changes_between_members_as_percent_of_their_mean_size": 75.0}, "RPBE against r²SCAN+rVV10": {"on_each_member's_sign": {"agree": 1, "disagree": 0, "too_close_to_tell": 2}, "on_each_pair's_order": {"agree": 2, "disagree": 0, "too_close_to_tell": 1}, "mean_difference": 0.22, "mean_absolute_difference_as_percent_of_the_mean_size": 80.5, "mean_absolute_difference_in_changes_between_members_as_percent_of_their_mean_size": 62.5}, "ωB97M-V on a cluster against r²SCAN+rVV10": {"on_each_member's_sign": {"agree": 3, "disagree": 0}, "on_each_pair's_order": {"agree": 1, "disagree": 0, "too_close_to_tell": 2}, "mean_difference": 0.0267, "mean_absolute_difference_as_percent_of_the_mean_size": 9.8, "mean_absolute_difference_in_changes_between_members_as_percent_of_their_mean_size": 50.0}}}, {"quantity": "the reaction energy, in eV", "methods_and_checks": ["Plane-wave PAW DFT on slabs in VASP 6.6.1, with no zero-point terms. A learned potential proposed the structures, r²SCAN+rVV10 converged them, and any other method is a single point on those. Where 17 saddles from the same search were set against experiments, mostly for small molecules on silicon and metals, r²SCAN+rVV10's energy from the gas was off by 0.38 eV on average (70% of their mean size), and too low in 16. Against seven measured activation energies of eliminations from silanes, halodisilanes and germanes in the gas, r²SCAN+rVV10 with zero-point terms was off by 0.18 eV on average (8%), and missed our mark on the changes between like reactions (0.28 eV off, or about 100% of their mean size). On those molecules ωB97M-V (7%) and CCSD(T) (5%) met our marks. The highest step of one atom's removal didn't predict the measured activation energies of eight whole etches of Si and SiO₂, and missed our mark. Three of those, all by halogens or their atoms, had a stage for which no path to a stable product was found, and the other five were off by 0.8 eV on average (about 80%). These checks, and any counts of repeated searches, are from calculations in our DFT code, another code. The quickest 26 of 28 steps that were searched afresh in both codes had the same sort of outcome, though in one a search found only a part of the path. Their r²SCAN+rVV10 barriers and other energies differed by a mean 0.018 eV (under 2%), and by at most 0.05 eV but for two reaction energies (0.13 and 0.28 eV), whose searches probably found different products. The other 2 weren't compared. RPBE has no dispersion term, so can put a state that dispersion binds, as it does a large adsorbed molecule, far too high. The methods' agreement is therefore also counted without it. A value “on a cluster” is a hybrid's on the slab, corrected to the named method on a cluster that is cut from it, and so isn't independent of that hybrid's."], "members": [{"member": "HCl", "r²SCAN+rVV10": -0.17, "CCSD(T) on a cluster": -0.04, "HSE06-D3(BJ)": 0.04, "rev-vdW-DF2": -0.1, "RPBE": -0.46, "ωB97M-V on a cluster": -0.08}, {"member": "HF", "r²SCAN+rVV10": -0.05, "CCSD(T) on a cluster": 0.08, "HSE06-D3(BJ)": 0.22, "rev-vdW-DF2": 0.02, "RPBE": -0.35, "ωB97M-V on a cluster": 0.02}, {"member": "H₂O", "note": "Its own record lists a doubt.", "r²SCAN+rVV10": 0.26, "CCSD(T) on a cluster": 0.36, "HSE06-D3(BJ)": 0.51, "rev-vdW-DF2": 0.31, "RPBE": -0.03, "ωB97M-V on a cluster": 0.33}], "agreement": {"margin": 0.03, "all methods but CCSD(T) on a cluster and RPBE and ωB97M-V on a cluster": {"on_each_member's_sign": {"agree": 1, "disagree": 2}, "on_each_pair's_order": {"agree": 3, "disagree": 0}}, "all methods": {"on_each_member's_sign": {"agree": 0, "disagree": 2, "too_close_to_tell": 1}, "on_each_pair's_order": {"agree": 3, "disagree": 0}}, "HSE06-D3(BJ) against r²SCAN+rVV10": {"on_each_member's_sign": {"agree": 1, "disagree": 2}, "on_each_pair's_order": {"agree": 3, "disagree": 0}, "mean_difference": 0.243, "mean_absolute_difference_as_percent_of_the_mean_size": 152.1, "mean_absolute_difference_in_changes_between_members_as_percent_of_their_mean_size": 14.0}, "rev-vdW-DF2 against r²SCAN+rVV10": {"on_each_member's_sign": {"agree": 2, "disagree": 0, "too_close_to_tell": 1}, "on_each_pair's_order": {"agree": 3, "disagree": 0}, "mean_difference": 0.0633, "mean_absolute_difference_as_percent_of_the_mean_size": 39.6, "mean_absolute_difference_in_changes_between_members_as_percent_of_their_mean_size": 4.7}, "CCSD(T) on a cluster against r²SCAN+rVV10": {"on_each_member's_sign": {"agree": 2, "disagree": 1}, "on_each_pair's_order": {"agree": 3, "disagree": 0}, "mean_difference": 0.12, "mean_absolute_difference_as_percent_of_the_mean_size": 75.0, "mean_absolute_difference_in_changes_between_members_as_percent_of_their_mean_size": 7.0}, "RPBE against r²SCAN+rVV10": {"on_each_member's_sign": {"agree": 2, "disagree": 0, "too_close_to_tell": 1}, "on_each_pair's_order": {"agree": 3, "disagree": 0}, "mean_difference": -0.293, "mean_absolute_difference_as_percent_of_the_mean_size": 183.3, "mean_absolute_difference_in_changes_between_members_as_percent_of_their_mean_size": 2.3}, "ωB97M-V on a cluster against r²SCAN+rVV10": {"on_each_member's_sign": {"agree": 2, "disagree": 0, "too_close_to_tell": 1}, "on_each_pair's_order": {"agree": 3, "disagree": 0}, "mean_difference": 0.0767, "mean_absolute_difference_as_percent_of_the_mean_size": 47.9, "mean_absolute_difference_in_changes_between_members_as_percent_of_their_mean_size": 4.7}}}]}